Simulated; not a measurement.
{"material": "HfO2 with Tb on 6.25% of the cation sites and compensating vacancies on 1.56% of the O sites, stress-free", "wanted": "its permittivity, stiffness and piezoelectric constants", "series": ["HfO2 with 2 X on cation sites and 1 anion vacancy, in a cell of 32 formula units, stress-free: the element X changes", "Fluorite oxides with 2 Tb on cation sites and 1 anion vacancy, in a cell of 32 formula units, stress-free: the host changes", "HfO2 with 2n Tb on cation sites and n anion vacancies, in a cell of 32 formula units, stress-free: the number n changes"], "method": "Plane-wave PAW DFT in our DFT code, at 0 K, in a neutral periodic cell of 32 formula units, Hf30Tb2O63, with a smooth cutoff centred at 570 eV (510 in HSE06). Structures were searched with the learned potential PET-MAD, and relaxed on the forces of r²SCAN+rVV10. The cations are in one fixed quasi-random arrangement. Vacancies and guest anions are on the lowest sites that a search of each stress-free phase found. The search for the tetragonal phase leans against forms in which Hf and Zr lose their eighth bond, so such a form can lie lower. The cell's edges are relaxed and its angles held, but for the monoclinic one. The 4f shell of Tb is held in the core. Values in r²SCAN, PBEsol, LDA and HSE06 are each relaxed again in that functional, on its own lattice. Gaps are between the last filled and the first empty level on four k-points that include Γ, after a search for lower electronic states. Optical permittivities and Born charges are by perturbation theory, on k-points that our DFT code refines. The ions' harmonic response, the stiffness and the Berry phases are by finite differences on the k-point (¼, ¼, ¼), and in HSE06 on those four points.", "definitions": "Permittivities are relative and at fixed strain, stiffnesses are at fixed field, and piezoelectric constants are the proper ones. All are those of one domain, with no part from moving walls, hopping defects or a change of phase. Axes 1, 2 and 3 are x, y and z, which lie along or near each cell's a, b and c. In the polar phase a is the long axis, and c points along the polarisation as counted from the fluorite structure. The tetragonal phase has a cell like the fluorite's, and its fourfold axis is that of its largest shift, which is usually a. d33f is along c, with the plane across it clamped. A mean is a third of the trace. The effective polar frequency is that at which one vibration with all the Born charges' strength would give the ions' part of the permittivity. The shifts are means along axis 3, for a field or a strain along it, and linearity is tested only there. Coordinations are Hoppe's effective ones.", "known_errors": ["Mean errors of r²SCAN+rVV10 against measurements at room temperature, with marks that were set beforehand: monoclinic and polar fluorites' static permittivity, 17% on 4 values (mark 25%); bulk yttria-stabilised zirconia's static permittivity, 21% on 4 values (mark 20%) and 44% on 1 change with doping, which misses; doped tetragonal and cubic films' static permittivity, 41% on 6 values (mark 25%), which misses; yttria-stabilised zirconia's optical permittivity, 9% on 1 value (mark 10%).", "For HfO2 and its alloys alone, the sizes were off by these amounts: static permittivity −31 to +145% (8 values).", "For ZrO2 and its alloys alone, the sizes were off by these amounts: static permittivity −11 to +27% (6 values); optical permittivity +9% (1 value).", "Laboratories differ by up to about half on these permittivities. Stiffnesses, piezoelectric constants, strained films and uncompensated vacancies weren't checked against measurements.", "Against denser k-meshes, in one or two doped cells, the semilocal permittivities, stiffnesses and e33 moved by 0.2% at most, and the shears' e by under 2%, but the one k-point splits tetragonal HfO2's two equal principal values by up to 6%.", "In 16 polar cells VASP, along our DFT code's patterns of shifts, differed on average by 2.9% in the ions' part of ε33, 3.7% in e33 and 0.6% in C33.", "In 3 doped hafnias, the standard deviation between two or three quasi-random arrangements was 0 to 2% in the monoclinic phase's mean static permittivity, 1 to 5% in the polar one's, 18 to 39% in the tetragonal one's and 7 to 43% in e33.", "In 5 doped zirconias, the standard deviation between two or three quasi-random arrangements was 0 to 1% in the monoclinic phase's mean static permittivity, 1 to 10% in the polar one's, 2 to 7% in the tetragonal one's and 3 to 32% in e33."], "doubts": ["Some of these results are doubtful; see the notes after them."], "phases": {"polar orthorhombic (Pca2₁)": {"mean_static_permittivity": {"r²SCAN+rVV10": 21.2, "r²SCAN": 21.9, "PBEsol": 22.5, "LDA": 21.3, "HSE06": 21.1}, "static_permittivity_11_22_33": {"r²SCAN+rVV10": [18.8, 22.4, 22.3], "r²SCAN": [19.3, 23.3, 23.0], "PBEsol": [19.9, 24.3, 23.2], "LDA": [19.0, 23.0, 22.0], "HSE06": [18.5, 22.3, 22.4]}, "mean_optical_permittivity": {"r²SCAN+rVV10": 4.68, "r²SCAN": 4.66, "PBEsol": 5.08, "LDA": 5.1, "HSE06": 4.37}, "e33_C_per_m2": {"r²SCAN+rVV10": -1.4, "r²SCAN": -1.26, "PBEsol": -1.31, "LDA": -1.45, "HSE06": -1.25}, "e31_C_per_m2": {"r²SCAN+rVV10": -1.39, "r²SCAN": -1.66, "PBEsol": -1.34, "LDA": -1.06, "HSE06": -1.67}, "e32_C_per_m2": {"r²SCAN+rVV10": -1.44, "r²SCAN": -1.43, "PBEsol": -1.37, "LDA": -1.34, "HSE06": -1.37}, "e15_C_per_m2": {"r²SCAN+rVV10": -0.2, "r²SCAN": -0.27, "PBEsol": -0.2, "LDA": -0.11, "HSE06": -0.28}, "e24_C_per_m2": {"r²SCAN+rVV10": 0.6, "r²SCAN": 0.59, "PBEsol": 0.65, "LDA": 0.68, "HSE06": 0.51}, "d33_pm_per_V": {"r²SCAN+rVV10": -2.3, "r²SCAN": -1.7, "PBEsol": -2.2, "LDA": -2.7, "HSE06": -1.7}, "d31_pm_per_V": {"r²SCAN+rVV10": -2.1, "r²SCAN": -3.3, "PBEsol": -2.1, "LDA": -0.8, "HSE06": -3.6}, "d32_pm_per_V": {"r²SCAN+rVV10": -2.1, "r²SCAN": -1.9, "PBEsol": -2.1, "LDA": -2.1, "HSE06": -1.7}, "d15_pm_per_V": {"r²SCAN+rVV10": -2.3, "r²SCAN": -3.3, "PBEsol": -2.5, "LDA": -1.3, "HSE06": -3.6}, "d24_pm_per_V": {"r²SCAN+rVV10": 6.6, "r²SCAN": 6.6, "PBEsol": 7.6, "LDA": 7.6, "HSE06": 5.5}, "d33f_pm_per_V": {"r²SCAN+rVV10": -3.63, "r²SCAN": -3.26, "PBEsol": -3.53, "LDA": -3.77, "HSE06": -3.17}, "C11_C22_C33_GPa": {"r²SCAN+rVV10": [386, 394, 388], "r²SCAN": [363, 393, 391], "PBEsol": [369, 378, 373], "LDA": [405, 397, 387], "HSE06": [356, 399, 397]}, "C23_C13_C12_GPa": {"r²SCAN+rVV10": [129, 118, 152], "r²SCAN": [128, 109, 141], "PBEsol": [127, 117, 148], "LDA": [135, 133, 166], "HSE06": [129, 105, 139]}, "C44_C55_C66_GPa": {"r²SCAN+rVV10": [92, 86, 125], "r²SCAN": [90, 80, 120], "PBEsol": [85, 80, 117], "LDA": [90, 88, 127], "HSE06": [92, 78, 119]}, "Hill_bulk_and_shear_moduli_GPa": {"r²SCAN+rVV10": [218, 110], "r²SCAN": [211, 107], "PBEsol": [211, 103], "LDA": [228, 110], "HSE06": [210, 107]}, "gap_eV": {"r²SCAN+rVV10": 3.8, "r²SCAN": 3.88, "PBEsol": 3.4, "LDA": 3.36, "HSE06": 4.99}, "lattice_constants_A": {"r²SCAN+rVV10": [5.249, 5.035, 5.075], "r²SCAN": [5.266, 5.048, 5.091], "PBEsol": [5.245, 5.035, 5.072], "LDA": [5.198, 4.994, 5.028], "HSE06": [5.264, 5.053, 5.093]}, "what_explains_them_in_r²SCAN+rVV10": {"volume_per_cation_site_A3": 33.53, "density_g_per_cm3": 10.339, "by_element": {"Tb": {"coordination": 6.4, "bond_A": 2.278, "bader_charge_e": 2.19, "mean_born_charge_e": 4.0, "shift_against_O_pm_per_MV_per_cm": 0.96, "shift_against_O_pm_per_percent_of_strain": -1.86}, "Hf": {"coordination": 6.7, "bond_A": 2.129, "bader_charge_e": 2.73, "mean_born_charge_e": 5.17, "shift_against_O_pm_per_MV_per_cm": 0.72, "shift_against_O_pm_per_percent_of_strain": -1.0}, "O": {"coordination": 3.4, "bond_A": 2.133, "bader_charge_e": -1.37, "mean_born_charge_e": -2.59}}, "largest_shear_stress_that_the_held_shape_leaves_GPa": 0.5, "anions'_mean_polar_shift_A": 0.274, "vacancies'_and_guest_anions'_sites": [{"what": "anion vacancy", "bonded_sites": ["Hf", "Hf", "Tb"], "nearest_dopant_A": 2.0}], "effective_polar_frequency_per_cm": 303, "ions'_part_of_the_permittivity_33": {"linear": 17.6, "between fields of ±1 MV/cm": 17.7}, "with_the_ions_clamped": {"e33_C_per_m2": 0.58, "C33_GPa": 442}, "ions'_part_of_e33_C_per_m2": {"linear": -1.98, "between strains of ±0.5%": -1.98}}}, "tetragonal (P4₂/nmc)": {"mean_static_permittivity": {"r²SCAN+rVV10": 63.6, "r²SCAN": 44.0, "PBEsol": 60.8, "LDA": 42.1, "HSE06": 39.6}, "static_permittivity's_principal_values": {"r²SCAN+rVV10": [20.4, 72.4, 98.1], "r²SCAN": [19.8, 40.3, 71.8], "PBEsol": [21.8, 74.2, 86.5], "LDA": [22.1, 47.3, 56.9], "HSE06": [20.9, 40.2, 57.7]}, "mean_optical_permittivity": {"r²SCAN+rVV10": 4.73, "r²SCAN": 4.66, "PBEsol": 5.14, "LDA": 5.17, "HSE06": 4.39}, "Hill_bulk_and_shear_moduli_GPa": {"r²SCAN+rVV10": [201, 57]}, "gap_eV": {"r²SCAN+rVV10": 4.98, "r²SCAN": 4.85, "PBEsol": 4.38, "LDA": 4.28, "HSE06": 6.08}, "lattice_constants_A": {"r²SCAN+rVV10": [5.156, 5.068, 5.078], "r²SCAN": [5.188, 5.095, 5.087], "PBEsol": [5.146, 5.065, 5.076], "LDA": [5.084, 5.022, 5.035], "HSE06": [5.185, 5.104, 5.084]}, "share_of_Hf_and_Zr_with_eight_bonds_of_those_that_vacancies_allow": {"r²SCAN+rVV10": 0.99, "r²SCAN": 0.42, "PBEsol": 0.99, "LDA": 0.99, "HSE06": 0.57}, "what_explains_them_in_r²SCAN+rVV10": {"volume_per_cation_site_A3": 33.17, "density_g_per_cm3": 10.45, "by_element": {"Tb": {"coordination": 7.8, "bond_A": 2.332, "bader_charge_e": 2.22, "mean_born_charge_e": 4.02, "shift_against_O_pm_per_MV_per_cm": 4.6}, "Hf": {"coordination": 6.7, "bond_A": 2.141, "bader_charge_e": 2.74, "mean_born_charge_e": 5.25, "shift_against_O_pm_per_MV_per_cm": 3.77}, "O": {"coordination": 3.4, "bond_A": 2.151, "bader_charge_e": -1.37, "mean_born_charge_e": -2.63}}, "largest_shear_stress_that_the_held_shape_leaves_GPa": 0.7, "anions'_mean_tetragonal_shift_along_a_b_c_A": [0.22, 0.01, 0.06], "vacancies'_and_guest_anions'_sites": [{"what": "anion vacancy", "bonded_sites": ["Hf", "Hf", "Hf", "Hf"], "nearest_dopant_A": 4.0}], "effective_polar_frequency_per_cm": 162, "ions'_part_of_the_permittivity_33": {"linear": 79.6, "between fields of ±1 MV/cm": 94.5}}}, "monoclinic (P2₁/c)": {"mean_static_permittivity": {"r²SCAN+rVV10": 17.1, "r²SCAN": 17.5, "PBEsol": 18.0, "LDA": 17.2, "HSE06": 16.8}, "static_permittivity's_principal_values": {"r²SCAN+rVV10": [14.4, 17.6, 19.2], "r²SCAN": [14.8, 18.0, 19.6], "PBEsol": [15.2, 18.5, 20.3], "LDA": [14.4, 17.7, 19.4], "HSE06": [14.5, 17.2, 18.8]}, "mean_optical_permittivity": {"r²SCAN+rVV10": 4.51, "r²SCAN": 4.48, "PBEsol": 4.88, "LDA": 4.91, "HSE06": 4.21}, "Hill_bulk_and_shear_moduli_GPa": {"r²SCAN+rVV10": [197, 97]}, "gap_eV": {"r²SCAN+rVV10": 4.28, "r²SCAN": 4.35, "PBEsol": 3.82, "LDA": 3.76, "HSE06": 5.47}, "lattice_constants_A": {"r²SCAN+rVV10": [5.296, 5.132, 5.191], "r²SCAN": [5.324, 5.153, 5.192], "PBEsol": [5.3, 5.135, 5.186], "LDA": [5.246, 5.088, 5.15], "HSE06": [5.328, 5.164, 5.187]}, "what_explains_them_in_r²SCAN+rVV10": {"angles_deg": [90.0, 90.0, 99.2], "volume_per_cation_site_A3": 34.81, "density_g_per_cm3": 9.959, "by_element": {"Tb": {"coordination": 6.8, "bond_A": 2.281, "bader_charge_e": 2.2, "mean_born_charge_e": 3.92, "shift_against_O_pm_per_MV_per_cm": 0.5}, "Hf": {"coordination": 6.6, "bond_A": 2.123, "bader_charge_e": 2.72, "mean_born_charge_e": 5.1, "shift_against_O_pm_per_MV_per_cm": 0.5}, "O": {"coordination": 3.4, "bond_A": 2.13, "bader_charge_e": -1.36, "mean_born_charge_e": -2.56}}, "largest_shear_stress_that_the_held_shape_leaves_GPa": 0.5, "vacancies'_and_guest_anions'_sites": [{"what": "anion vacancy", "bonded_sites": ["Hf", "Hf", "Hf"], "nearest_dopant_A": 3.6}], "effective_polar_frequency_per_cm": 341, "ions'_part_of_the_permittivity_33": {"linear": 13.0, "between fields of ±1 MV/cm": 13.1}}}}, "changes": {"from": "HfO2, stress-free", "the polar phase's mean static permittivity": {"r²SCAN+rVV10": 0.3, "r²SCAN": 0.3, "PBEsol": 0.2, "LDA": 0.2, "HSE06": 0.3, "methods_agree_on_the_sign": "too close to tell"}, "the polar phase's e33, in C/m²": {"r²SCAN+rVV10": 0.0, "r²SCAN": 0.01, "PBEsol": 0.03, "LDA": 0.02, "HSE06": 0.05, "methods_agree_on_the_sign": "too close to tell"}, "the polar phase's d33 with its plane clamped, in pm/V": {"r²SCAN+rVV10": -0.21, "r²SCAN": -0.16, "PBEsol": -0.11, "LDA": -0.13, "HSE06": -0.06, "methods_agree_on_the_sign": "yes"}, "the tetragonal phase's mean static permittivity": {"r²SCAN+rVV10": -16.0, "r²SCAN": -78.1, "PBEsol": -24.6, "LDA": -14.1, "HSE06": -41.7, "methods_agree_on_the_sign": "yes"}, "the monoclinic phase's mean static permittivity": {"r²SCAN+rVV10": -0.2, "r²SCAN": -0.1, "PBEsol": -0.2, "LDA": -0.3, "HSE06": -0.2, "methods_agree_on_the_sign": "too close to tell"}}, "r²SCAN+rVV10_structure_of_the_polar_phase": {"cell_A": [[10.498, 0.0, 0.0], [0.0, 10.07, 0.0], [0.0, 0.0, 10.149]], "fractional_positions": {"Tb": "0.9887 0.9958 0.9973; 0.7635 0.4904 0.7447", "Hf": "0.9843 0.9908 0.5013; 0.0186 0.7552 0.7486; 0.0191 0.7579 0.2494; 0.9846 0.4902 0.9997; 0.9844 0.4905 0.4971; 0.0154 0.2587 0.7499; 0.0175 0.2612 0.2513; 0.7657 0.9867 0.7458; 0.7680 0.9950 0.2544; 0.7397 0.7684 0.0183; 0.7355 0.7601 0.4967; 0.7667 0.4910 0.2498; 0.7335 0.2578 0.0015; 0.7338 0.2555 0.4980; 0.4834 0.9916 0.9977; 0.4824 0.9936 0.4969; 0.4983 0.7639 0.7414; 0.5148 0.7587 0.2485; 0.4857 0.4896 0.0040; 0.4865 0.4874 0.5037; 0.5157 0.2546 0.7511; 0.5163 0.2587 0.2501; 0.2605 0.9924 0.7500; 0.2665 0.9918 0.2485; 0.2348 0.7560 0.9993; 0.2323 0.7578 0.4977; 0.2681 0.4876 0.7505; 0.2686 0.4914 0.2527; 0.2331 0.2621 0.0041; 0.2335 0.2575 0.5000", "O": "0.8560 0.8439 0.8710; 0.8832 0.8507 0.6244; 0.8690 0.8559 0.3772; 0.8778 0.8502 0.1338; 0.9376 0.5921 0.8226; 0.8233 0.5926 0.5529; 0.9369 0.5869 0.3115; 0.8116 0.5872 0.0587; 0.8733 0.3431 0.8788; 0.8846 0.3517 0.6213; 0.8660 0.3556 0.3747; 0.8834 0.3592 0.1274; 0.9300 0.0853 0.7973; 0.8114 0.0825 0.5622; 0.9349 0.0914 0.3209; 0.8094 0.0946 0.0795; 0.6146 0.8609 0.8746; 0.6279 0.8906 0.6249; 0.6150 0.8927 0.3756; 0.6317 0.9015 0.1274; 0.5836 0.6460 0.5948; 0.6849 0.6629 0.3171; 0.5718 0.6586 0.0704; 0.6126 0.3877 0.8785; 0.6271 0.3809 0.6196; 0.6183 0.3966 0.3738; 0.6334 0.3936 0.1266; 0.6785 0.1479 0.8267; 0.5666 0.1537 0.5721; 0.6804 0.1604 0.3216; 0.5613 0.1612 0.0701; 0.3625 0.8564 0.8721; 0.3785 0.8576 0.6196; 0.3654 0.8549 0.3717; 0.3874 0.8556 0.1212; 0.4487 0.5903 0.8248; 0.3263 0.5954 0.5764; 0.4363 0.5922 0.3265; 0.3210 0.5912 0.0741; 0.3671 0.3554 0.8758; 0.3831 0.3537 0.6262; 0.3692 0.3560 0.3777; 0.3824 0.3551 0.1277; 0.4328 0.0843 0.8171; 0.3154 0.0905 0.5704; 0.4336 0.0903 0.3198; 0.3168 0.0880 0.0673; 0.1214 0.8844 0.8675; 0.1328 0.8945 0.6214; 0.1166 0.8949 0.3747; 0.1415 0.8868 0.1286; 0.1898 0.6547 0.8193; 0.0712 0.6570 0.5697; 0.1844 0.6582 0.3219; 0.0656 0.6615 0.0674; 0.1193 0.3944 0.8762; 0.1353 0.3946 0.6267; 0.1194 0.3948 0.3761; 0.1352 0.4038 0.1274; 0.1787 0.1561 0.8269; 0.0669 0.1610 0.5677; 0.1858 0.1605 0.3205; 0.0715 0.1744 0.0778"}}, "notes_on_the_results": {"doubts": ["In r²SCAN and HSE06 the tetragonal cell has distorted with the cell's own period, and only 42 to 57% of the Hf and Zr that could have eight bonds keep them. That can halve its permittivity. The other methods are in a less distorted form.", "The methods disagree widely on the tetragonal phase's mean static permittivity: from 39.6 to 63.6.", "The tetragonal phase's atoms moved further after its cell was relaxed, which leaves a stress of 1.6 GPa in r²SCAN."]}, "run_times": ["one phase's search with PET-MAD, and its r²SCAN+rVV10 relaxations in our DFT code, 6 runs (95 atoms): 711 to 3,426 s each on 8 vCPUs (AMD EPYC, Intel Xeon).", "r²SCAN+rVV10 relaxations and responses to fields and strains, for 3 phases, in our DFT code (95 atoms): 5,129 s on 16 vCPUs (Intel Xeon 6975P-C).", "the phases relaxed again in r²SCAN, in our DFT code, with steps from PET-MAD (95 atoms): 215 s on 8 vCPUs (AMD EPYC).", "r²SCAN relaxations and responses to fields and strains, for 3 phases, in our DFT code (95 atoms): 2,889 s on 16 vCPUs (Intel Xeon 6975P-C).", "the phases relaxed again in PBEsol, in our DFT code, with steps from PET-MAD (95 atoms): 130 s on 8 vCPUs (AMD EPYC).", "PBEsol relaxations and responses to fields and strains, for 3 phases, in our DFT code (95 atoms): 1,516 s on 16 vCPUs (AMD EPYC).", "the phases relaxed again in LDA, in our DFT code, with steps from PET-MAD (95 atoms): 191 s on 8 vCPUs (Intel Xeon).", "LDA relaxations and responses to fields and strains, for 3 phases, in our DFT code (95 atoms): 4,039 s on 16 vCPUs (Intel Xeon Platinum 8259CL).", "HSE06 relaxations and responses to fields and strains, for 3 phases, in our DFT code (95 atoms): 535 s on one H100."]}